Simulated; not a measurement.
{"formula": "SrIn2SnO6", "space_group": "R3", "property": "spin–orbit splittings at the band edges", "method": {"name": "r²SCAN with spin–orbit coupling", "program": "dft", "known_error": "In our tests on 11 semiconductors with no atom heavier than tellurium, r²SCAN's split-off energies were typically 5% under the measured ones (in Carrier and Wei, arXiv:cond-mat/0403409), while its gaps are usually too narrow, and its spin splittings have had only one test against measurement (Sakano et al., arXiv:1205.3005)."}, "notes": ["The bands, and so the gap, were made self-consistent with spin–orbit coupling, with no atom moved.", "Coordinates of k are in the reciprocal axes of the conventional cell.", "The remaining notes are on the crystal's structure and ground state.", "The gap of an oxide of Zn, Cd, In or tetravalent Sn in r²SCAN is often half the real one."], "structure": {"cell": {"a": 5.619, "c": 14.9}, "sites": [["Sr", "3a", 0, 0, 0], ["In", "3a", 0, 0, 0.2226], ["In", "3a", 0, 0, 0.7315], ["Sn", "3a", 0, 0, 0.525], ["O", "9b", 0.0058, 0.3259, 0.1305], ["O", "9b", 0.0906, 0.7219, 0.2876]], "relaxed_in": "r²SCAN", "starting_structure": "a calculated one from the Alexandria database"}, "values": {"r²SCAN_gap_without_the_coupling_eV": 2.06, "r²SCAN_gap_with_the_coupling_eV": 2.06, "valence_top_at": "near k = (0.37, −0.35, 0.67)", "conduction_bottom_at": "Γ", "valence_spin_splitting_meV": 11, "conduction_spin_splitting_meV": 0, "conduction_spin_splitting_coefficient_α_eV_Å": "under 0.05"}, "ground_state": {"method": "r²SCAN", "program": "dft", "energy_above_hull_meV_per_atom": 74, "magnetic_order": "none"}, "notes_on_the_results": {"notes": ["Without the coupling, neither edge is a threefold level that lies clear of the other bands, so no split-off energy is given.", "Spins at the valence edge: the band's two branches lie 11 meV apart. The edge is a valley away from the k-points at which time reversal makes them meet, so it has no linear coefficient. Of such points the band comes nearest to the edge at the zone-boundary point k = (0, 0.5, 1), 37 meV lower, near which its branches part by 2αk, with α of 0.06 eV Å roughly along [2 3 0], under 0.05 along [3 −1 0], and next to nothing at right angles to both.", "Spins at the conduction edge: the band's two branches lie within 1 meV of each other. Near Γ they have no splitting that is linear in k, or one with a coefficient under 0.05 eV Å. The fit gives about 0.035, which is too small to be resolved here."]}, "run_times": {"this_property": ["r²SCAN+SOC single point with band energies (10 atoms, 4×4×4 k-mesh, with a search for the band edges over many further k-points): 21 s on 16 vCPUs (Intel Xeon)."]}}